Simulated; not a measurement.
{"formula": "RhF5", "space_group": "C2/c", "property": "effective masses", "method": {"name": "r²SCAN+rVV10 without spin–orbit coupling or phonons, as the bare bands' conductivity masses, averaged over each edge's carriers at 300 K", "program": "The DFT code and BoltzTraP2 26.3.1"}, "notes": ["A carrier's mass is the harmonic mean over directions.", "The distance to the next band is the least at one k-point, among the states within 0.1 eV of the edge.", "The moments are held in their order, which a real crystal may have lost at 300 K. Another order, even of nearly the same energy, can halve or double a heavy mass.", "Values are capped at 50 mₑ. A heavier mass is only rough, and the interpolation's noise can make it far too light.", "The remaining notes are on the crystal's structure and ground state.", "Without a U, the gap in r²SCAN+rVV10 of a compound with moments on an open d shell can be several times too narrow.", "r²SCAN+rVV10 can choose the wrong magnetic order, or give one to a crystal that really has none."], "caution": "Some of these results are doubtful; see the notes after them.", "structure": {"cell": {"a": 9.41, "b": 4.805, "c": 7.092, "beta": 112.27}, "sites": [["Rh", "4a", 0, 0, 0], ["F", "4e", 0, 0.1729, 0.25], ["F", "8f", 0.0952, 0.3147, 0.9537], ["F", "8f", 0.1911, 0.1445, 0.6386]], "relaxed_in": "r²SCAN+rVV10", "starting_structure": "a calculated one from the Alexandria database"}, "values": {"electron_mass_mₑ": 48, "electron_masses_by_direction_mₑ": {"at 2° from c": 25, "along b": "over 50", "at 2° from the normal to the bc plane": "over 50"}, "electron_density_of_states_mass_mₑ": 27, "effective_density_of_conduction_states_at_300_K_per_cm3": 3.5e+21, "distance_to_the_next_conduction_band_of_its_spin_eV": 0.0, "hole_mass_mₑ": 9.0, "hole_masses_by_direction_mₑ": {"at 6° from c": 4.8, "along b": 12, "at 6° from the normal to the bc plane": 24}, "hole_density_of_states_mass_mₑ": 12, "effective_density_of_valence_states_at_300_K_per_cm3": 1.1e+21, "distance_to_the_next_valence_band_of_its_spin_eV": 0.0}, "ground_state": {"method": "r²SCAN+rVV10", "program": "dft", "energy_above_hull_meV_per_atom": 39, "magnetic_order": "antiferromagnetic"}, "notes_on_the_results": {"notes": ["Electrons: 24.6 mₑ at 2° from c, 57 along b and 250 at 2° from the normal to the bc plane, with a harmonic mean of 48.3. Their density-of-states mass, with all bands and valleys, is 27.1 mₑ. Two bands of one spin meet at the edge, to within 5 meV.", "The gap of these bands, 0.27 eV, is well under HSE06's, 1.74, so their edges may be other states than the real ones, or have other shapes.", "The magnetic cell is twice as large as the crystal's primitive cell. That folds the bands, so the next band can be the same one, brought from another wavevector.", "The remaining notes are on the crystal's structure and ground state.", "The crystal lies 39 meV per atom above another structure of this formula, a measured one (COD 4343680) in space group P2_1/c.", "The ground state leaves out spin–orbit coupling, which is strong on Rh, and can change or remove the moments, and with them the order and any gap."], "on_the_method": {"known_error": "We have no test on magnets or on bands as narrow as its electrons' and holes', whose masses depend strongly on the functional, and whose real carriers often hop as small polarons."}}, "run_times": {"this_property": ["r²SCAN+rVV10 single point with band energies, 5 runs (24 atoms, 300 k-points, spin-polarised): from 28 s (bands at 1 k-point) to 66 s (bands at 320 k-points) on 16 vCPUs (AMD EPYC), summing to 3.8 min.", "BoltzTraP2, band interpolation and Boltzmann transport (24 atoms, 8 bands, 285 irreducible k-points): 4 s on 4 vCPUs (Intel Xeon).", "Together these used 61 vCPU-minutes."]}}